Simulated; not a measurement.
{"formula": "K2SnS6O21", "space_group": "P-3", "property": "effective masses", "method": {"name": "r²SCAN without spin–orbit coupling or phonons, as the bare bands' conductivity masses, averaged over each edge's carriers at 300 K", "program": "The DFT code and BoltzTraP2 26.3.1"}, "notes": ["A carrier's mass is the harmonic mean over directions.", "The distance to the next band is the least at one k-point, among the states within 0.1 eV of the edge.", "A density-of-states mass gives the effective density of states at 300 K, and can lie under the conductivity mass where a band isn't parabolic.", "Values are capped at 50 mₑ. A heavier mass is only rough, and the interpolation's noise can make it far too light.", "The remaining notes are on the crystal's structure and ground state.", "The gap in r²SCAN is typically 20 to 30% too narrow, by our tests."], "caution": "Some of these results are doubtful; see the notes after them.", "structure": {"cell": {"a": 9.907, "c": 10.766}, "sites": [["K", "2d", "1/3", "2/3", 0.0591], ["K", "2d", "1/3", "2/3", 0.636], ["Sn", "2c", 0, 0, 0.2595], ["S", "6g", 0.0574, 0.3372, 0.8437], ["S", "6g", 0.1669, 0.8096, 0.3528], ["O", "6g", 0.0024, 0.6658, 0.2995], ["O", "6g", 0.0495, 0.6553, 0.0724], ["O", "6g", 0.053, 0.1836, 0.8557], ["O", "6g", 0.063, 0.1894, 0.3712], ["O", "6g", 0.1505, 0.4342, 0.2602], ["O", "6g", 0.1818, 0.7529, 0.4704], ["O", "6g", 0.2133, 0.4648, 0.8381]], "relaxed_in": "r²SCAN", "starting_structure": "a calculated one from the Materials Project"}, "values": {"electron_mass_mₑ": 3.6, "electron_masses_by_direction_mₑ": {"in the ab plane": 3.0, "along c": 6.7}, "electron_density_of_states_mass_mₑ": 2.7, "effective_density_of_conduction_states_at_300_K_per_cm3": 1.1e+20, "conduction_bottom_at": "Γ", "distance_to_the_next_conduction_band_eV": 0.04, "hole_mass_mₑ": "over 50", "hole_masses_by_direction_mₑ": {"in the ab plane": 46, "along c": "over 50"}, "hole_density_of_states_mass_mₑ": 19, "effective_density_of_valence_states_at_300_K_per_cm3": 2.1e+21, "valence_top_at": "Γ", "distance_to_the_next_valence_band_eV": 0.0}, "ground_state": {"method": "r²SCAN", "program": "dft", "energy_above_hull_meV_per_atom": 0, "magnetic_order": "none"}, "notes_on_the_results": {"notes": ["Holes, whose edge lies at Γ: 45.6 mₑ in the ab plane and 210 along c, with a harmonic mean of 62. Their density-of-states mass, with all bands and valleys, is 19.1 mₑ. At the edge's own wavevector, the next band lies 0.07 eV lower. Among the states within 0.1 eV of the edge, that vertical distance falls to zero."], "on_the_method": {"known_error": "We have no test on bands as narrow as its electrons' and holes', whose masses depend strongly on the functional, and whose real carriers often hop as small polarons."}}, "run_times": {"this_property": ["r²SCAN single point with band energies, 4 runs (60 atoms, 12 k-points): from 21 s (bands at 16 k-points) to 3.6 min (bands at 320 k-points) on 16 vCPUs (AMD EPYC), summing to 7.6 min.", "BoltzTraP2, band interpolation and Boltzmann transport (60 atoms, 14 bands, 61 irreducible k-points): 3 s on 4 vCPUs (AMD EPYC).", "Together these used 2.0 vCPU-hours."]}}